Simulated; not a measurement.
{"formula": "Cs4GeS4", "space_group": "P4_2/nmc", "property": "band gap", "method": {"name": "HSE06, without phonons or spin–orbit coupling, but for the values that name the coupling", "program": "dft", "known_error": "In our tests on 150 semiconductors to which it gave 1 to 4 eV, HSE06 missed the measured gap by 0.3 eV on average, and was up to about 1 eV too narrow in ionic ones."}, "notes": ["HSE06's band edges were sought on its k-mesh, at points where the ground state's bands lie at or near their edges, and where its own levels pointed to a narrower gap. So a place that symmetry doesn't fix is usually taken from those bands, and is only rough.", "Coordinates of k are in the reciprocal axes of the conventional cell."], "caution": "The crystal's structure or ground state is in some doubt; see the notes after the results.", "structure": {"origin_choice": 2, "cell": {"a": 9.515, "c": 7.113}, "sites": [["Cs", "8g", 0.25, 0.0315, 0.597], ["Ge", "2a", 0.75, 0.25, 0.75], ["S", "8g", 0.25, 0.5546, 0.0767]], "relaxed_in": "r²SCAN+rVV10", "starting_structure": "a calculated one from the Alexandria database"}, "values": {"band_gap_eV": 3.65, "gap_type": "indirect, but nearly direct", "valence_top_at": "Γ", "conduction_bottom_at": "near k = (0, 0, 0.34)", "least_direct_gap_eV": 3.67, "least_direct_gap_at": "Γ", "band_gap_with_spin_orbit_eV": 3.61}, "ground_state": {"method": "r²SCAN+rVV10", "program": "dft", "energy_above_hull_meV_per_atom": 16, "band_gap_eV": 2.91, "magnetic_order": "none"}, "notes_on_the_results": {"notes": ["The gap with spin–orbit coupling is HSE06's, less the 0.04 eV that the coupling takes from the gap in r²SCAN on this structure.", "The remaining notes are on the crystal's structure and ground state.", "The crystal lies 16 meV per atom above another structure of this formula, one built by analogy with a form of K₄GeS₄, in space group P-43n."]}, "run_times": {"this_property": ["HSE06 single point with band energies (18 atoms, 16 k-points, bands at 2 k-points): 37 s on 32 vCPUs (AMD EPYC).", "r²SCAN single point, 2 runs (18 atoms): 13 s (16 k-points) and 15 s (72 k-points) on 4 vCPUs.", "r²SCAN single point with band energies, 2 runs (18 atoms, 16 k-points): 7 s (bands at 20 k-points) and 8 s (bands at 31 k-points) on 16 vCPUs (AMD EPYC).", "r²SCAN single point with band energies (18 atoms, 16 k-points, bands at 11 k-points): 14 s on 4 vCPUs (AMD EPYC).", "r²SCAN+SOC single point with band energies (18 atoms, 16 k-points, with a search for the band edges over many further k-points): 25 s on 16 vCPUs (Intel Xeon).", "Together these used 33 vCPU-minutes.", "Of these, the runs added for a study of the band edges with spin–orbit coupling (methods run: r²SCAN, r²SCAN+SOC) used 13 vCPU-minutes.", "A calculation may also rest on runs that weren't added for it."]}}